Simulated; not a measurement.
{"formula": "MnFe3B4", "space_group": "Pm", "property": "magnetic ground state among collinear orders", "method": {"name": "r²SCAN", "program": "dft", "known_error": "On metals of V to Ni other than oxides and halides in our tests, it told rightly whether a magnet has a net moment or is an antiferromagnet in 82 of 96, made strong magnets' net moments 14% too large on average, and gave moments to 13 of 22 that have no magnetic order. Its competing phases and elements may have used one too. Put on one zero, their energies agreed within 0.13 meV per atom in nine of ten, but about one magnetic run in fifty ended in another state."}, "notes": ["The moments are spins alone, and a site's is that within a sphere whose radius is about 0.4 of its atom's shortest bond.", "A label such as Fe1 counts that element's sites, in the structure's order.", "Moments that are too large can reverse the polarisation's sign, as they do in iron.", "r²SCAN puts the magnetic metals Cr, Fe and Co too low in energy beside many of their compounds, so one that has been made can seem unstable, most of all where that element is among its competing phases.", "In our tests r²SCAN made most magnetic metals' net moments too large, a few by over half. A weak moment can be several times too large, and even a large one may not be real."], "caution": "Some of these results are doubtful; see the notes after them.", "values": {"magnetic_order": "ferromagnetic", "kind_of_order_is_decided_in_this_method": true, "net_moment_μB_per_formula_unit": 8.59, "magnetisation_T": 1.52, "site_moments_μB": {"Mn": 2.43, "Fe1": 2.19, "Fe2": 2.17, "Fe3": 2.08, "B1": -0.06, "B2": -0.06, "B3": -0.07, "B4": -0.07}, "spin_polarisation_at_fermi_level_percent": -22, "list_of_orders": [{"order": "parallel spins", "energy_meV_per_magnetic_atom": 0}, {"order": "spins opposed in none of the Fe3–Mn pairs at 2.62 Å, none of the Fe1–Fe3 pairs at 2.64 Å, all of the Fe1–Fe2 pairs at 2.64 Å, none of the Fe2–Mn pairs at 2.64 Å and none of the Fe1–Mn pairs at 2.94 Å", "energy_meV_per_magnetic_atom": 28}, {"order": "spins opposed in none of the Fe3–Mn pairs at 2.62 Å, half of the Fe1–Fe3 pairs at 2.64 Å, none of the Fe1–Fe2 pairs at 2.64 Å, half of the Fe2–Mn pairs at 2.64 Å and none of the Fe1–Mn pairs at 2.94 Å", "energy_meV_per_magnetic_atom": 36}, {"order": "spins opposed in all of the Fe3–Mn pairs at 2.62 Å, none of the Fe1–Fe3 pairs at 2.64 Å, none of the Fe1–Fe2 pairs at 2.64 Å, none of the Fe2–Mn pairs at 2.64 Å and all of the Fe1–Mn pairs at 2.94 Å", "energy_meV_per_magnetic_atom": 50}, {"order": "Fe opposed to Mn (spins opposed in all of the Fe3–Mn pairs at 2.62 Å, none of the Fe1–Fe3 pairs at 2.64 Å, none of the Fe1–Fe2 pairs at 2.64 Å, all of the Fe2–Mn pairs at 2.64 Å and all of the Fe1–Mn pairs at 2.94 Å) (1.9 μB on Mn)", "energy_meV_per_magnetic_atom": 123}]}, "structure": {"cell": {"a": 4.094, "b": 2.929, "c": 5.502, "beta": 89.77}, "sites": [["Mn", "1a", 0, 0, 0], ["Fe", "1a", 0.2592, 0, 0.4972], ["Fe", "1b", 0.5006, 0.5, 0.8524], ["Fe", "1b", 0.7615, 0.5, 0.3536], ["B", "1a", 0.4957, 0, 0.142], ["B", "1a", 0.7672, 0, 0.6395], ["B", "1b", 0.2685, 0.5, 0.2123], ["B", "1b", 0.9941, 0.5, 0.7104]], "relaxed_in": "r²SCAN", "starting_structure": "a calculated one from the Open Quantum Materials Database"}, "ground_state": {"method": "r²SCAN", "program": "dft", "energy_above_hull_meV_per_atom": 22}, "notes_on_the_results": {"notes": ["By their coarse meshes of k-points, the list's energies can be several meV off.", "The polarisation is averaged over about 0.1 eV, and is negative since it favours the minority spin.", "Another structure of this formula, one built by analogy with a form of W₃MnB₄, in space group Pmm2, lies 21 meV per atom below the crystal.", "This is the lowest state found from 42 collinear starts. The list's distances and energies, per Mn or Fe atom, are from rougher runs with fewer k-points, on the structure relaxed from parallel spins. With the two compared states relaxed and with the full k-points, the best other state lies 10.5 meV per Mn or Fe atom higher. The list leaves out further states, from +38 up."]}}